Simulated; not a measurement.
{"formula": "Co3(P2O7)2", "space_group": "P-1", "property": "Bader charges", "method": {"name": "r²SCAN+U (U = 2.3 eV on Co), with Bader's analysis of the density", "program": "our DFT code", "known_error": "In our tests on over 100 crystals, our DFT code's and VASP's mean charges of an element differed by 0.01 e in the median, and by about 0.3 e at most, in perchlorates, where our DFT code's match a calculation with all the electrons."}, "notes": ["Sites are numbered by element in the order of the structure's list, and are given only where an element's atoms differ by 0.05 e or more.", "A Bader charge is not an oxidation state: in a salt it's usually smaller, and in an alloy it also counts how the atoms share the space.", "Our own script averages the atoms' charges, and gives any maximum of the density on a bond between two like atoms of a non-metal or metalloid to those atoms.", "The remaining notes are on the crystal's structure and ground state.", "In our tests on oxides, the gap in r²SCAN with a U missed measured ones by 0.5 eV on average, and was about as often too wide as too narrow.", "r²SCAN+U can choose the wrong magnetic order, or give one to a crystal that really has none."], "caution": "The crystal's structure or ground state is in some doubt; see the notes after the results.", "structure": {"cell": {"a": 5.601, "b": 6.883, "c": 7.301, "alpha": 97.9, "beta": 91.11, "gamma": 108.39}, "sites": [["Co", "1a", 0, 0, 0], ["Co", "2i", 0.3549, 0.5226, 0.3261], ["P", "2i", 0.0753, 0.3005, 0.6801], ["P", "2i", 0.3586, 0.6964, 0.9313], ["O", "2i", 0.0126, 0.097, 0.7457], ["O", "2i", 0.144, 0.6621, 0.4236], ["O", "2i", 0.1518, 0.4742, 0.8585], ["O", "2i", 0.2374, 0.855, 0.903], ["O", "2i", 0.3033, 0.3573, 0.5559], ["O", "2i", 0.408, 0.2904, 0.1844], ["O", "2i", 0.4304, 0.6884, 0.1297]], "relaxed_in": "r²SCAN+U (U = 2.3 eV on Co)", "starting_structure": "a calculated one from the Materials Project"}, "values": {"mean_charges_e": {"Co": 1.71, "P": 3.88, "O": -1.48}, "charges_of_unlike_sites_e": {"Co1": 1.53, "Co2": 1.8, "O1": -1.49, "O2": -1.39, "O3": -1.62, "O4": -1.51, "O5": -1.43, "O6": -1.42, "O7": -1.47}, "mean_basin_volumes_Å3": {"Co": 9.6, "P": 2.8, "O": 15.2}}, "ground_state": {"method": "r²SCAN+U", "program": "our DFT code", "energy_above_hull_meV_per_atom": 87, "magnetic_order": "antiferromagnetic", "kind_of_order_is_decided_in_this_method": false}, "notes_on_the_results": {"notes": ["The basins leave out 4% of the cell, where the density is under 0.001 electrons per bohr³.", "The remaining notes are on the crystal's structure and ground state.", "The crystal's relaxation began in space group P1 with 42 atoms in the primitive cell, and ended within 0.03 Å of the higher symmetry of space group P-1.", "Another structure of this formula, one from the Materials Project in space group P2_1/c, lies 46 meV per atom below the crystal."]}, "run_times": {"this_property": ["Our DFT code, r²SCAN+U single point with Bader charges (84 atoms, 48 k-points, spin-polarised): 6.6 min on 32 vCPUs (Intel Xeon)."]}}